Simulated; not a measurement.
{"formula": "Li4FeW3O12", "space_group": "P2", "property": "refractive index and optical absorption", "method": {"name": "r²SCAN+U by independent particles, moved to HSE06's gap, without excitons, local fields, phonons or spin–orbit coupling", "program": "dft", "known_error": "We have no test on magnets, and in our tests on 54 other crystals with direct gaps over 1.2 eV, it missed the refractive index measured below the gap by 3% on average."}, "notes": ["In a magnet one shift for all transitions is crude, and those within an ion's own shell, which colour many such crystals, are missing. If p, d or f levels of W form a band edge, spin–orbit coupling mixes them, which can brighten a weak or forbidden transition, though not one that parity forbids, and can shrink the spread between polarisations.", "The onsets share the error of HSE06's gap. In our tests on 44 magnetic insulators of 3d metals, HSE06 missed the measured gap, mostly an edge of absorption, by 0.7 eV on average, and was usually too wide.", "The remaining notes are on the crystal's structure and ground state.", "In our tests on oxides, the gap in r²SCAN with a U missed measured ones by 0.5 eV on average, and was about as often too wide as too narrow.", "r²SCAN+U can choose the wrong magnetic order, or give one to a crystal that really has none."], "caution": "The crystal's structure or ground state is in some doubt; see the notes after the results.", "structure": {"cell": {"a": 4.934, "b": 8.823, "c": 4.993, "beta": 90.61}, "sites": [["Li", "1a", 0, 0, 0], ["Li", "1b", 0, 0.3509, 0.5], ["Li", "1c", 0.5, 0.8702, 0], ["Li", "1d", 0.5, 0.5083, 0.5], ["Fe", "1a", 0, 0.6025, 0], ["W", "1b", 0, 0.7659, 0.5], ["W", "1c", 0.5, 0.311, 0], ["W", "1d", 0.5, 0.0845, 0.5], ["O", "2e", 0.1912, 0.8071, 0.8095], ["O", "2e", 0.2269, 0.6318, 0.3415], ["O", "2e", 0.2601, 0.9535, 0.3467], ["O", "2e", 0.2643, 0.4397, 0.839], ["O", "2e", 0.2951, 0.2694, 0.3114], ["O", "2e", 0.2968, 0.128, 0.8087]], "relaxed_in": "r²SCAN+U (U = 2.5 eV on Fe and 3 eV on W)", "starting_structure": "a calculated one from the Materials Project"}, "values": {"refractive_index_at_long_wavelengths": 2.15, "electronic_permittivity": 4.62, "refractive_index_at_589_nm": 2.27, "refractive_index_at_589_nm_by_polarisation": {"along b": 2.24, "at 11° from a": 2.24, "at 11° from c": 2.32}, "birefringence_at_long_wavelengths": 0.124, "birefringence_at_589_nm": 0.084, "abbe_number": null, "onset_of_direct_absorption_at_1_per_μm_eV": 2.23, "onset_above_band_gap_eV": 0.14, "onset_of_direct_absorption_at_10_per_μm_eV": 4.34, "direct_absorption_at_589_nm_per_μm": 0, "efficiency_of_an_ideal_solar_cell_0.5_μm_thick_by_direct_absorption_percent": 13.6}, "ground_state": {"method": "r²SCAN+U", "program": "dft", "energy_above_hull_meV_per_atom": 55, "magnetic_order": "ferromagnetic", "kind_of_order_is_decided_in_this_method": false}, "notes_on_the_results": {"notes": ["Every transition is moved up by 0.32 eV, which makes the least direct gap 2.18 eV, as in HSE06. The band gap in HSE06 is 2.09 eV, and without phonons nothing is absorbed between the two.", "The transition across r²SCAN+U's least direct gap, at Γ, is weak: its Kane energy 2|p|²/m is 0.06 eV, as a mean over polarisations. The first transition at that point whose mean Kane energy is 1 eV or more lies 2.41 eV higher.", "Some polarisation reaches 1 per μm at 2.19 eV, and at 3.28 eV all of them do, a spread of 1.09 eV. The first polarisation lies along b and the last at 37° from c, 90° apart. In between, the strongest absorption falls back to 1.3 per μm, at 2.74 eV.", "Up to 9 eV, the mean ε₂, smoothed by 0.1 eV, has peaks of 0.76 at 3.7 eV and 5.8 at 5.9 eV.", "The mean index rises by 0.0411 from 656 to 486 nm, for an Abbe number of 30.9, which doesn't count, since the crystal absorbs at or near those wavelengths.", "Sunlight (AM1.5G) offers 12.7 mA/cm² above the band gap of 2.09 eV, of which a film 500 nm thick on a mirror, with no reflection at its front, absorbs 8.3 by direct transitions. With only the radiative loss of a perfect absorber with that gap, a film's efficiency would be 13.6%.", "The remaining notes are on the crystal's structure and ground state.", "The magnetic order is undecided, since the lowest states are too close to rank with confidence.", "The gap depends on the order: in r²SCAN+U and on the same k-points, another state, with opposed spins and no net moment, has a gap that is 0.08 eV wider."]}, "run_times": {"this_property": ["HSE06 single point with band energies, 2 runs (20 atoms, 45 k-points, bands at 9 k-points, spin-polarised): 73 s to 1.8 min each on 16 vCPUs (Intel Xeon).", "PBEsol+U single point, 2 runs (20 atoms, 12 k-points, spin-polarised): 16 to 20 s each on 4 vCPUs (Intel Xeon).", "PBEsol+U search for the lowest filling of the orbitals (20 atoms, 12 k-points, spin-polarised, light settings): 1.8 min on 4 vCPUs (Intel Xeon).", "r²SCAN+U single point with independent-particle optics (20 atoms, 180 k-points, 90-point k-mesh for the optics, 145 bands, k·p interpolation between the k-points, spin-polarised): 1.9 min on 16 vCPUs (Intel Xeon).", "r²SCAN+U single point with independent-particle optics (20 atoms, 180 k-points, 1 k-point for the optics, 47 empty bands, spin-polarised): 1.8 min on 16 vCPUs (Intel Xeon).", "Together these used 1.9 vCPU-hours."]}}